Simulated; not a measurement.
{"formula": "V2Pd8Cu", "space_group": "C2/m", "property": "magnetic ground state among collinear orders", "method": {"name": "r²SCAN", "program": "dft", "known_error": "On metals of V to Ni other than oxides and halides in our tests, it told rightly whether a magnet has a net moment or is an antiferromagnet in 82 of 96, made strong magnets' net moments 14% too large on average, and gave moments to 13 of 22 that have no magnetic order. Its competing phases and elements may have used any of our builds. Put on one zero, their energies agreed within 0.13 meV per atom in nine of ten, but about one magnetic run in fifty ended in another state."}, "notes": ["The moments are spins alone, and a site's is that within a sphere whose radius is about 0.4 of its atom's shortest bond.", "A label such as Pd2 counts that element's sites, in the structure's order.", "The polarisation is averaged over about 0.1 eV.", "Moments that are too large can reverse the polarisation's sign, as they do in iron.", "In our tests r²SCAN made most magnetic metals' net moments too large, a few by over half. A weak moment can be several times too large, and even a large one may not be real."], "caution": "Some of these results are doubtful; see the notes after them.", "structure": {"cell": {"a": 13.776, "b": 3.92, "c": 6.105, "beta": 105.79}, "sites": [["V", "4i", 0.2752, 0, 0.3536], ["Pd", "4i", 0.0976, 0, 0.4576], ["Pd", "4i", 0.1798, 0, 0.9163], ["Pd", "4i", 0.357, 0, 0.8032], ["Pd", "4i", 0.4548, 0, 0.2691], ["Cu", "2a", 0, 0, 0]], "relaxed_in": "r²SCAN", "starting_structure": "a calculated one from the Alexandria database"}, "values": {"magnetic_order": "ferromagnetic", "kind_of_order_is_decided_in_this_method": false, "net_moment_μB_per_formula_unit": 3.54, "magnetisation_T": 0.26, "site_moments_μB": {"V": 1.54, "Pd2": -0.05}, "spin_polarisation_at_fermi_level_percent": 39, "list_of_orders": [{"order": "parallel spins", "energy_meV_per_magnetic_atom": 0}, {"order": "spins opposed in none of the V–V pairs at 2.86 Å, all at 4.62 Å and none at 5.96 Å", "energy_meV_per_magnetic_atom": 1.9}, {"order": "spins opposed in 1/4 of the V–V pairs at 2.86 Å, 3/4 at 4.62 Å and none at 5.96 Å", "energy_meV_per_magnetic_atom": 4.5}, {"order": "spins opposed in none of the V–V pairs at 2.86 Å, all at 4.62 Å and all at 5.96 Å", "energy_meV_per_magnetic_atom": 4.8}, {"order": "spins opposed in all of the V–V pairs at 2.86 Å, all at 4.62 Å and none at 5.96 Å", "energy_meV_per_magnetic_atom": 34}]}, "ground_state": {"method": "r²SCAN", "program": "dft", "energy_above_hull_meV_per_atom": 31}, "notes_on_the_results": {"notes": ["By their coarse meshes of k-points, the list's energies can be several meV off.", "The magnetic order is undecided, since the lowest states are too close to rank with confidence. One of them has opposed spins and no net moment, and the values are for another.", "No state is clearly lower than this one, of those found from 14 collinear starts. The list's distances and energies, per V, are from rougher runs with fewer k-points, on the structure relaxed from parallel spins. With the two compared states relaxed and with the full k-points, the best other state lies 0.2 meV per V lower. That is so slight that parallel spins are shown by convention. The list leaves out further states, from +7.4 up."]}}